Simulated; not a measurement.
{"formula": "IrGe2", "space_group": "Cmce", "property": "relaxed structure and formation energy", "method": {"name": "r²SCAN", "program": "our DFT code", "known_error": "On alloys and other crystals with few anions or none in our tests, it missed measured formation enthalpies by 0.05 eV per atom and volumes by 1.5% on average. Its competing phases and elements may have used any of our builds. Put on one zero, their energies agreed within 0.13 meV per atom in nine of ten, but about one magnetic run in fifty ended in another state."}, "notes": ["A learned potential took the relaxation's first steps, and DFT finished it. No distortion of lower symmetry was looked for, except any that an order of spins or orbitals brings, so the crystal may be unstable against one.", "The values with spin–orbit coupling rest on a further run, with no atom moved. All the others leave it out. In our tests on six compounds, our DFT code and VASP differed by 0.01 eV per atom on average in the coupling's effect on the formation energy.", "The hull is built from a list of measured and predicted phases of these elements, in the same method. Most of those were relaxed by a learned potential and then loosely by DFT, which in a few left the potential's cell as it was.", "In our tests the cohesive energies of 22 transition metals missed by 0.4 eV per atom on average, and a compound carries its elements' errors in proportion.", "The states at the Fermi level are averaged over about 0.1 eV.", "A label such as Ge1 counts that element's sites, in the structure's order.", "The formation energy is relative to fcc Ir and diamond Ge."], "values": {"formation_energy_eV_per_atom": -0.224, "energy_above_hull_meV_per_atom": 42, "cohesive_energy_eV_per_atom": 5.19, "band_gap_eV": 0.0, "states_at_fermi_level_per_eV_per_atom": 0.34, "unenhanced_sommerfeld_coefficient_mJ_per_K2_per_mol_of_atoms": 0.79, "density_g_per_cm3": 11.37, "volume_Å3_per_atom": 16.42, "magnetic_order": "none", "formation_energy_with_spin_orbit_eV_per_atom": -0.211, "band_gap_with_spin_orbit_eV": 0.0, "states_at_fermi_level_with_spin_orbit_per_eV_per_atom": 0.34, "dimensions_of_bonding": 3, "is_polar": false, "nearest_neighbours_Å": {"Ge–Ge": 2.48, "Ir–Ge": 2.55}, "neighbours": {"Ir": "8 Ge (2 at 2.55, 2 at 2.56 and 4 at 2.62 Å) and 1 Ir at 2.76 Å", "Ge1": "4 Ir (2 at 2.55 and 2 at 2.56 Å) and 6 Ge (2 at 2.92, 2 at 2.93 and 2 at 3.00 Å)", "Ge2": "3 Ge (1 at 2.48 and 2 at 3.00 Å) and 4 Ir at 2.62 Å"}, "lowest_mixture_of_other_formulas": [{"formula": "Ir4Ge5", "space_group": "P-4c2", "share_of_atoms": 0.75, "formation_energy_eV_per_atom": -0.355, "structure_is_from": "the Materials Project"}, {"formula": "Ge", "share_of_atoms": 0.25}], "energy_above_that_mixture_meV_per_atom": 42}, "structure": {"cell": {"a": 11.533, "b": 5.84, "c": 5.851}, "sites": [["Ir", "8d", 0.1197, 0, 0], ["Ge", "8e", 0.25, 0.2489, 0.25], ["Ge", "8f", 0, 0.15, 0.6496]], "relaxed_in": "r²SCAN", "before_relaxation": {"source": "a calculated one from the Alexandria database", "space_group": "Cmce", "cell": {"a": 11.646, "b": 5.897, "c": 5.92}, "sites": [["Ir", "8d", 0.1191, 0, 0], ["Ge", "8e", 0.25, 0.2479, 0.25], ["Ge", "8f", 0, 0.1499, 0.6507]]}}, "notes_on_the_results": {"notes": ["Another structure of this formula, one built by analogy with a form of IrSn₂, in space group Fm-3m, lies 9 meV per atom above the crystal.", "The relaxed crystal is itself among the listed phases, one built by analogy.", "No lower state came from starting with parallel spins."]}, "run_times": {"relaxation_and_ground_state": ["The learned potential PET-MAD, first guess at the structure, which DFT may not use (12 atoms): 13 s on 4 vCPUs (AMD EPYC).", "Our DFT code, r²SCAN single point, 4 runs (12 atoms): from 11 s (180 k-points, light settings) to 24 s (180 k-points, spin-polarised, light settings) on 4 vCPUs (AMD EPYC), summing to 69 s.", "Our DFT code, r²SCAN single point (12 atoms, 560 k-points): 9 s on 16 vCPUs (AMD EPYC).", "Our DFT code, r²SCAN relaxation, 2 runs (12 atoms, 5 steps): 9 s (200 k-points) and 19 s (560 k-points) on 16 vCPUs (AMD EPYC).", "Our DFT code, r²SCAN single point with band energies (12 atoms, 300 k-points, bands at 207 k-points): 18 s on 16 vCPUs (AMD EPYC).", "Our DFT code, r²SCAN single point with density of states (12 atoms, 90 k-points, 720-point k-mesh for the density of states): 9 s on 16 vCPUs (AMD EPYC).", "Our DFT code, r²SCAN+SOC single point with density of states (12 atoms, 90 k-points, 720-point k-mesh for the density of states): 27 s on 16 vCPUs (AMD EPYC).", "Together these used 30 vCPU-minutes."]}}